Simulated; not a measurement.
{"formula": "Tl2NpO4", "space_group": "I4/mmm", "property": "Bader charges", "method": {"name": "r²SCAN+U (U = 1 eV on Np), with Bader's analysis of the density", "program": "our DFT code", "known_error": "In our tests on over 100 crystals, our DFT code's and VASP's mean charges of an element differed by 0.01 e in the median, and by about 0.3 e at most, in perchlorates, where our DFT code's match a calculation with all the electrons."}, "notes": ["Sites are numbered by element in the order of the structure's list, and are given only where an element's atoms differ by 0.05 e or more.", "A Bader charge is not an oxidation state: in a salt it's usually smaller, and in an alloy it also counts how the atoms share the space.", "Our own script averages the atoms' charges, and gives any maximum of the density on a bond between two like atoms of a non-metal or metalloid to those atoms.", "The values leave out spin–orbit coupling.", "The remaining notes are on the crystal's structure and ground state.", "The ground state's moments on neptunium are the spins alone, without the orbital moments that spin–orbit coupling brings. The real moments on neptunium, and their order, may be quite different, or they may vanish.", "With spin–orbit coupling a gap in r²SCAN+U is usually too narrow, so it needn't be nearer the real one than the gap without.", "r²SCAN+U can choose the wrong magnetic order, or give one to a crystal that really has none."], "structure": {"cell": {"a": 4.341, "c": 13.882}, "sites": [["Tl", "4e", 0, 0, 0.3501], ["Np", "2a", 0, 0, 0], ["O", "4c", 0, 0.5, 0], ["O", "4e", 0, 0, 0.1357]], "relaxed_in": "r²SCAN+U (U = 1 eV on Np)", "starting_structure": "a calculated one from the Alexandria database"}, "values": {"mean_charges_e": {"Tl": 0.78, "Np": 2.81, "O": -1.09}, "charges_of_unlike_sites_e": {"O1": -1.16, "O2": -1.03}, "mean_basin_volumes_Å3": {"Tl": 29.7, "Np": 13.7, "O": 14.4}}, "ground_state": {"method": "r²SCAN+U", "program": "our DFT code", "energy_above_hull_meV_per_atom": 0, "magnetic_order": "antiferromagnetic"}, "run_times": {"this_property": ["Our DFT code, r²SCAN+U single point with Bader charges (14 atoms, 144 k-points, spin-polarised): 31 s on 16 vCPUs (Intel Xeon)."]}}